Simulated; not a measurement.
{"formula": "Zr8C3ON3", "space_group": "R-3m", "property": "orbital make-up of the electronic states", "method": {"name": "r²SCAN, with Löwdin's projections of the states", "program": "our DFT code", "known_error": "In our tests on 61 crystals, our DFT code and VASP agreed within 0.05 eV on a centre and 1 point on a share nine times in ten, but another choice of orbitals often changes a share by 10 to 60% of itself, and typically moves a centre by 0.1 eV, or by 0.3 for an early metal's d and 0.7 for a metal's p."}, "notes": ["Our DFT code projects the states on free atoms' orbitals, made orthogonal by Löwdin's method, and our own script averages over energy, so counts and shares are approximate.", "A shell's centre is the mean energy of the middle 80% of its filled states, over all its element's atoms, and its marks are the means around their 10% and 90% points. Its count includes its share of the bonds, so a formally empty shell has one too.", "What a shell has below the lowest energy that is counted, as in the 2s bands of N, O and F, is left out, so its count can be short.", "Energies are from the Fermi level, and states are counted down to −12 eV. A shell may have gaps between its marks, so its centre is a mean and needn't be a level. Weight in a distant band can pull a mark far out, and the centre too.", "Densities of states are of both spins, and are converged to about 5%, except beside narrow peaks and in dips. Those at the Fermi level are averaged over about 0.1 eV, so beside a steep edge they take in its tail.", "The rest of the states lies in shells that aren't named, such as most elements' outer s, or in no orbital, as between the atoms. Most metals' empty p shells aren't projected on, so their neighbours' counts and shares take in part of that weight."], "structure": {"cell": {"a": 6.571, "c": 16.005}, "sites": [["Zr", "6c", 0, 0, 0.2491], ["Zr", "18h", 0.166, 0.834, 0.5824], ["C", "9d", 0.5, 0, 0.5], ["O", "3b", 0, 0, 0.5], ["N", "9e", 0.5, 0, 0]], "relaxed_in": "r²SCAN", "starting_structure": "a calculated one from the Alexandria database"}, "values": {"filled_shells": {"Zr 4d": {"electrons_per_atom": 2.6, "centre_eV": -3.55, "lower_mark_eV": -7.7, "upper_mark_eV": -0.7}, "C 2p": {"electrons_per_atom": 3.3, "centre_eV": -3.52, "lower_mark_eV": -5.1, "upper_mark_eV": -2.1}, "O 2p": {"electrons_per_atom": 4.8, "centre_eV": -7.71, "lower_mark_eV": -7.8, "upper_mark_eV": -6.6}, "N 2p": {"electrons_per_atom": 4.2, "centre_eV": -4.89, "lower_mark_eV": -5.9, "upper_mark_eV": -2.7}}, "states_at_the_fermi_level_per_eV_per_atom": 0.48, "mean_states_per_eV_per_atom_in_ranges_from_the_fermi_level": {"−1.5 to 0 eV": 0.25, "−0.3 to 0 eV": 0.33, "0 to 0.3 eV": 0.44, "0 to 1.5 eV": 0.43}, "shares_at_the_fermi_level_percent": {"Zr 4d": 80, "N 2p": 8, "C 2p": 6, "O 2p": 2, "the rest": 5}, "states_at_the_fermi_level_per_eV_per_atom_of_its_element": {"Zr 4d": 0.72, "C 2p": 0.14, "O 2p": 0.12, "N 2p": 0.18}}, "ground_state": {"method": "r²SCAN", "program": "our DFT code", "energy_above_hull_meV_per_atom": 86, "magnetic_order": "none"}, "notes_on_the_results": {"notes": ["Within 1.5 eV of the Fermi level the density of states, per eV and atom and averaged over about 0.1 eV, is highest (0.51) at +0.05 eV. Within 1.5 eV of the Fermi level it is lowest (0.14) at −1.20 eV."]}, "run_times": {"this_property": ["Our DFT code, r²SCAN single point with density of states (15 atoms, 7×7×7 k-mesh, 12×12×12 k-mesh for the density of states): 19 s on 16 vCPUs (AMD EPYC)."]}}